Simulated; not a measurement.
{"material": "Sm on CdZnTe₂(001)", "family": "semiconductors under one contact", "design": {"semiconductor": "CdZnTe2", "face": "(001)", "contact": "Sm"}, "name": "Sm on CdZnTe₂(001)", "semiconductor": "CdZnTe2", "semiconductor_face": "(001)", "contact": "Sm", "contact_structure": "double hcp", "contact_space_group": "P6_3/mmc", "spin": "none, so any magnetic order is left out", "terminating_element": null, "segregated_element": null, "method": "Periodic cells of alternating semiconductor and contact, each with two interfaces and its own orientation of the contact, which takes the strain. The learned potential PET-MAD chose each cell's endings and arrangement. Our DFT code then relaxed all but the semiconductor's middle in r²SCAN (PAW, 480 eV). A barrier joins r²SCAN's Fermi level to the bulk's HSE06 band edges through the electrostatic potential in that middle, with spin–orbit coupling in the valence edge. It and the interface energy are means of the cell's two interfaces. The interface energy is against the bulk semiconductor and the strained contact, whose strain energy is the learned potential's, at the chemical potentials given, which are in the middle of any range that is left free, and against the pure element for any added atoms. That with no reservoir has each cell at the potentials that favour it least, of those that the two crystals allow with the difference between the two mixed elements held as given. A relaxation has settled once its forces are under 0.12 eV/Å and the next step promises under 0.03 eV, or once they are under 0.35 eV/Å and two steps have gained under 0.03 eV.", "check_against_measurements": {"summary": "The calculated electron barriers were compared with 84 published values, for cleanly laid metals and a few silicides on 16 semiconductors, and their difference between two semiconductors under one contact was 0.42 eV off (root mean square), or 0.38 eV without two partly finished cases. Diamond, SiC, GaN and ZnO were then set aside, as their barriers had been 0.6 to 1.2 eV off in separate checks of changing the contact, and on the other eleven it was 0.30 eV off, against 0.58 eV for predicting none, with barriers that were 0.16 eV too low on average, and nearly 0.4 eV on ZnS, ZnTe and CdTe. The difference between two contacts on one III–V crystal was worse than predicting none, and so was that between two nitrides or other such compounds on Si or Ge. On Ge, counting a later comparison, six of the seven contacts that were calculated under 0.35 eV measure 0.49 to 0.60. The ordered alloys, InAs, GaSb, AlSb, AlP, BP, BAs, BeTe, CdSe, the polar faces of CdS, compound contacts on any of these but Si and Ge, hole barriers, interface energies and the effect of changing the face are unchecked.", "properties": {"electron barrier": {"bar": "missed, with an error in a change of 0.42 eV, against a bar of 0.40 and 1.50 for predicting no change, once two partly finished cases are counted", "least_change_taken_as_resolved": "0.45 eV"}}, "failed": {"a barrier's change between two contacts on one III–V crystal": "an error in a change of 0.22 eV, against a bar of 0.40 and 0.17 for predicting no change", "a barrier's change between two nitrides or other such compounds on Si or Ge": "an error in a change of 0.36 eV, against a bar of 0.40 and 0.26 for predicting no change"}}, "known_limit": "Where our DFT code holds a lanthanide's 4f shell in the core, it uses pslibrary's PAW files with an added f projector. That projector was set by agreement with VASP, so a repeat in VASP isn't wholly independent.", "notes": ["the 4f electrons of Sm are held in the core, as for a trivalent atom", "every interface is clean and at 0 K; the search lets the outer 3 to 4 Å of each crystal mix, which for a reactive metal can take up most or all of the contact, as that may be only 11 Å thick", "the search is short and can miss the lowest arrangement, and the barriers have no image lowering or band bending", "the k-mesh is shifted to leave out the zone's centre, so states at a band's very edge aren't sampled; a negative barrier means that the Fermi level lies in the band, and its size is rough", "VASP supplied the band edges' small steps from the k-mesh to the true extrema, and the spin–orbit shift", "the learned potential was given Y in place of Sm", "the two mixed elements' chemical potentials differ as the energies of formation of CdTe and ZnTe do, or as nearly as the contact allows", "CdZnTe₂ is an ordered crystal, which stands for the alloy with equal parts", "a parent compound's calculated gap is 0.2 to 0.4 eV too narrow, so this crystal's is probably narrower than the real alloy's"], "caution": "Some of these results are doubtful; see the notes after them.", "electron_barrier_eV": 0.18, "hole_barrier_eV": 1.3, "hse06_band_gap_eV": 1.48, "interface_energy_J_per_m2": -2.54, "interface_energy_with_no_reservoir_J_per_m2": -2.02, "values_are": "means over the cells", "cells_without_a_result": 0, "barrier_standard_error_eV": 0.43, "barrier_standard_error_is": "from the difference between a cell's two interfaces", "chemical_potentials_against_the_elements_eV": {"Cd": -0.56, "Zn": -0.56, "Te": -0.56, "Sm": 0.0}, "cells": [{"contact_face": "(0001)", "contact_strains_percent": [3.8, -0.1], "area_angstrom2": 59.9, "formula": "Cd12Sm30Te30Zn11", "electron_barrier_eV": 0.18, "hole_barrier_eV": 1.3, "interface_energy_J_per_m2": -2.54, "rough_electron_barriers_at_the_semiconductors_upper_and_lower_faces_from_the_field_in_its_middle_eV": [-0.25, 0.6], "depth_of_the_deepest_atom_whose_bonding_differs_from_the_bulks_angstrom": 3.5, "k_mesh": [4, 4, 1], "largest_force_eV_per_angstrom": 0.081, "relaxation_settled": true, "thickest_mixed_layer_angstrom": 4.9, "contact_atoms": 30, "contact_atoms_over_3.6_angstrom_from_the_semiconductors": 10, "structure_from_the_learned_potential": {"lattice_angstrom": [[4.468, 4.468, 0.0], [-8.936, 4.468, 0.0], [3.932, -0.354, 44.057]], "species": ["Sm", "Sm", "Sm", "Sm", "Sm", "Te", "Te", "Te", "Sm", "Sm", "Sm", "Sm", "Cd", "Sm", "Te", "Te", "Cd", "Cd", "Te", "Te", "Te", "Zn", "Zn", "Zn", "Te", "Te", "Te", "Cd", "Cd", "Cd", "Te", "Te", "Te", "Zn", "Zn", "Zn", "Te", "Te", "Te", "Cd", "Cd", "Cd", "Te", "Te", "Te", "Zn", "Zn", "Zn", "Te", "Te", "Te", "Cd", "Cd", "Cd", "Te", "Te", "Te", "Sm", "Zn", "Sm", "Te", "Sm", "Te", "Sm", "Sm", "Te", "Zn", "Te", "Sm", "Sm", "Sm", "Sm", "Sm", "Sm", "Sm", "Sm", "Sm", "Sm", "Sm", "Sm", "Sm", "Sm", "Sm"], "cartesian_positions_angstrom": [[-7.346, 3.629, -18.332], [-1.195, 1.813, -18.274], [2.431, 2.701, -18.12], [-0.219, 5.322, -18.028], [-3.896, 4.592, -17.989], [-4.29, 7.117, -15.712], [0.164, 2.71, -15.535], [-4.337, 2.664, -15.365], [2.37, 4.933, -15.131], [-6.471, 4.963, -15.075], [-2.084, 4.894, -14.638], [0.002, 2.344, -12.432], [-4.057, 6.149, -12.387], [-4.041, 2.803, -12.278], [2.224, 4.632, -12.18], [-6.898, 4.437, -12.18], [-1.577, 4.911, -11.557], [-6.613, 6.708, -10.157], [-0.038, 6.685, -9.388], [-0.291, 2.281, -9.312], [-4.092, 6.667, -9.265], [-4.479, 4.427, -7.842], [0.004, -0.016, -7.828], [0.006, 4.523, -7.832], [-6.702, 4.468, -6.376], [2.234, 4.468, -6.376], [-2.234, 4.468, -6.376], [-2.234, 6.702, -4.653], [-6.702, 6.702, -4.653], [-2.234, 2.234, -4.653], [-4.468, 2.234, -2.929], [-4.468, 6.702, -2.929], [0.0, 2.234, -2.929], [-4.468, 4.468, -1.464], [0.0, 0.0, -1.464], [0.0, 4.468, -1.464], [-6.702, 4.468, 0.0], [2.234, 4.468, 0.0], [-2.234, 4.468, 0.0], [-2.234, 6.702, 1.724], [-6.702, 6.702, 1.724], [-2.234, 2.234, 1.724], [-4.468, 2.234, 3.447], [-4.468, 6.702, 3.447], [0.0, 2.234, 3.447], [-4.468, 4.468, 4.912], [0.0, 0.0, 4.912], [0.0, 4.468, 4.912], [-6.702, 4.468, 6.376], [2.234, 4.468, 6.376], [-2.234, 4.468, 6.376], [-2.448, 6.694, 8.168], [-6.578, 6.646, 8.071], [-2.127, 2.29, 7.978], [0.069, 6.576, 9.592], [0.01, 2.171, 9.961], [-4.64, 6.666, 10.132], [2.1, 4.573, 10.798], [-7.597, 4.552, 11.783], [-4.427, 3.942, 11.967], [-1.713, 5.503, 12.569], [-0.771, 2.64, 12.945], [2.152, 3.246, 13.506], [-3.686, 7.217, 14.228], [0.869, 5.999, 14.478], [-5.427, 4.157, 14.939], [-1.978, 4.413, 15.203], [-0.245, 0.989, 15.369], [2.026, 3.369, 16.797], [-0.669, 6.163, 17.433], [-1.608, 2.589, 17.494], [-4.046, 5.259, 17.461], [-7.691, 4.194, 17.59], [-3.523, 3.246, 20.33], [0.127, 4.099, 20.157], [-6.184, 5.984, 20.143], [-2.543, 6.758, 20.329], [-0.851, 0.518, 20.242], [-4.165, 5.331, 23.071], [-0.543, 6.156, 23.119], [2.132, 3.548, 23.116], [-7.705, 4.403, 23.055], [-1.339, 2.596, 23.102]]}, "structure_relaxed_in_r2scan": {"lattice_angstrom": [[4.468, 4.468, 0.0], [-8.936, 4.468, 0.0], [3.861, -0.333, 44.404]], "species": ["Sm", "Sm", "Sm", "Sm", "Sm", "Te", "Te", "Te", "Sm", "Sm", "Sm", "Sm", "Cd", "Sm", "Te", "Te", "Cd", "Cd", "Te", "Te", "Te", "Zn", "Zn", "Zn", "Te", "Te", "Te", "Cd", "Cd", "Cd", "Te", "Te", "Te", "Zn", "Zn", "Zn", "Te", "Te", "Te", "Cd", "Cd", "Cd", "Te", "Te", "Te", "Zn", "Zn", "Zn", "Te", "Te", "Te", "Cd", "Cd", "Cd", "Te", "Te", "Te", "Sm", "Zn", "Sm", "Te", "Sm", "Te", "Sm", "Sm", "Te", "Zn", "Te", "Sm", "Sm", "Sm", "Sm", "Sm", "Sm", "Sm", "Sm", "Sm", "Sm", "Sm", "Sm", "Sm", "Sm", "Sm"], "cartesian_positions_angstrom": [[-7.22, 3.567, -18.39], [-1.152, 1.774, -18.461], [2.444, 2.733, -18.235], [-0.136, 5.29, -18.138], [-3.846, 4.591, -18.083], [-4.328, 7.202, -15.76], [0.195, 2.882, -15.708], [-4.461, 2.748, -15.504], [2.402, 5.129, -15.175], [-6.6, 5.059, -15.109], [-2.126, 4.955, -14.766], [-0.004, 2.367, -12.528], [-4.038, 6.255, -12.439], [-4.122, 2.831, -12.327], [2.27, 4.558, -12.199], [-6.897, 4.444, -12.124], [-1.616, 4.851, -11.577], [-6.621, 6.701, -10.158], [0.003, 6.657, -9.37], [-0.288, 2.261, -9.288], [-4.083, 6.656, -9.266], [-4.486, 4.407, -7.864], [0.012, -0.007, -7.846], [0.006, 4.494, -7.846], [-6.702, 4.468, -6.376], [2.234, 4.468, -6.376], [-2.234, 4.468, -6.376], [-2.234, 6.702, -4.653], [-6.702, 6.702, -4.653], [-2.234, 2.234, -4.653], [-4.468, 2.234, -2.929], [-4.468, 6.702, -2.929], [0.0, 2.234, -2.929], [-4.468, 4.468, -1.464], [0.0, 0.0, -1.464], [0.0, 4.468, -1.464], [-6.702, 4.468, 0.0], [2.234, 4.468, 0.0], [-2.234, 4.468, 0.0], [-2.234, 6.702, 1.724], [-6.702, 6.702, 1.724], [-2.234, 2.234, 1.724], [-4.468, 2.234, 3.447], [-4.468, 6.702, 3.447], [0.0, 2.234, 3.447], [-4.468, 4.468, 4.912], [0.0, 0.0, 4.912], [0.0, 4.468, 4.912], [-6.702, 4.468, 6.376], [2.234, 4.468, 6.376], [-2.234, 4.468, 6.376], [-2.431, 6.702, 8.142], [-6.61, 6.646, 8.086], [-2.13, 2.301, 8.001], [0.038, 6.495, 9.536], [0.014, 2.102, 9.904], [-4.561, 6.602, 10.083], [2.146, 4.48, 10.66], [-7.705, 4.528, 11.634], [-4.536, 3.871, 11.945], [-1.713, 5.404, 12.586], [-0.733, 2.453, 12.958], [2.173, 3.416, 13.497], [-3.659, 7.304, 14.142], [0.771, 6.092, 14.598], [-5.457, 4.287, 14.991], [-1.934, 4.445, 15.223], [-0.195, 1.015, 15.522], [2.083, 3.301, 16.752], [-0.668, 6.202, 17.441], [-1.615, 2.623, 17.603], [-3.991, 5.228, 17.559], [-7.674, 4.129, 17.744], [-3.561, 3.246, 20.481], [0.146, 4.149, 20.253], [-6.162, 6.072, 20.211], [-2.479, 6.75, 20.494], [-0.836, 0.542, 20.371], [-4.184, 5.334, 23.21], [-0.577, 6.127, 23.337], [2.126, 3.553, 23.242], [-7.712, 4.423, 23.156], [-1.341, 2.576, 23.257]]}}], "notes_on_the_results": {"notes": ["in cell 1 the two interfaces together are rich in the semiconductor's anions, as the search could choose among a face's endings and add atoms; a real contact with fewer to draw on could have another barrier", "at electron barriers under 0.16 eV the Fermi level is inside r²SCAN's own conduction band, whose electrons may hold the barrier up", "in its cell the two crystals have mixed, so the interface isn't abrupt: the barrier there is that of the mixed layer found, and not of the contact's own crystal and face, and the interface energy includes the heat of that reaction, as far as this thin cell and short search let it go", "the search could add or remove atoms at the chemical potentials given, as if from a reservoir, and the interface energy includes what that gained; had the two crystals been their only source, with pure elements left over or the alloy's proportions shifted, the same cells would give −2.02 J/m², or less if those elements reacted in turn", "along (001) this ordered alloy is a stack of pure planes, and the search tried only three of each face's four endings, so which parent compound's layer meets the contact, and a surplus of up to a plane, may come from that limit or from only a slight preference"]}, "run_times": ["structure search with the learned potential PET-MAD, 2 runs (83 to 143 atoms): 367 to 1,024 s each on 16 vCPUs (AMD EPYC, Intel Xeon).", "r²SCAN relaxation in our DFT code (83 atoms): 154 s on 16 vCPUs (Intel Xeon).", "r²SCAN single point in our DFT code (83 atoms): 641 s on 16 vCPUs (AMD EPYC)."]}